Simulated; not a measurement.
{"title": "The resistivity that NiSi2's own point defects add", "method": "Plane-wave PAW DFT, at 570 eV with a Fermi–Dirac smearing of 0.1 eV. In a small cell of 81 sites, r²SCAN relaxed each defect from one or more shaken starts with no symmetry, and the lowest end was searched for lower electronic and magnetic states in each functional but LAK, which is run without spin, and only where r²SCAN finds no moment. A moment that gains under 0.01 eV is dropped. That form, and up to two within 0.2 eV of it, were then relaxed with their symmetry held in a large cell of 192 sites at the crystal's own lattice, which chose between them. The resistivity is that of a lone defect in the infinite metal, to all orders in the large cell's self-consistent potential (on 4×4×4 k-points), and is averaged over its equivalent sites and orientations. One at.% is one defect for each 100 of the crystal's atoms. For each self-interstitial (Ni and Si), one further start was the lowest form of our separate search, in which a learned potential proposed forms and DFT relaxed them. Its end was ranked in the large cell too, and is taken if it's lower by about 0.02 eV or more. PBEsol, RPBE and LAK take the same structure, scaled to their own volume of the crystal. It's the cold, dilute limit, with no phonons, clusters or Kondo effect, and with no spin–orbit coupling unless that is named.", "our tests": "In our r²SCAN tests on about ten symmetric defects in six good metals, a denser mesh or a smearing of 0.04 eV changed the resistivity by at most 2%, and a cell of half the size by at most 4% (or 5% for one very weak scatterer). On 28 impurities' places, about twice as many fresh starts of the same kinds found nothing lower by more than about 0.01 eV, but other kinds of start often did. The functionals' spread is no bound on the error.", "lab check": "This method passed its lab check on elemental metals. The main method differed from the measured residual resistivities of 67 solutes and vacancies, in 12 elemental metals, by 30% on average, where our limit for passing is 35%. The 6 vacancies were off by a factor of 1.6 on average (5 too high), and the 12 solutes in cobalt by a factor of 1.6 on average (11 too low). The worst was a magnetic solute, too low by a factor of 4.9 in r²SCAN, but within a quarter in three other functionals. The main method differed from 6 less certain values, among them Ru's only two, by a factor of 2.3 on average. We found no measurement for Rh, Ir or a compound.", "host": {"formula": "NiSi2", "structure": "fluorite", "space group": "Fm-3m (225)", "a, b and c in r²SCAN, Å": [5.386, 5.386, 5.386], "note": "By our own energies silicon separates from this compound before it reaches its exact composition. Even beside silicon, Ni would occupy more than 2% of the Si sites at 400 °C in r²SCAN and RPBE, though not in PBEsol, so the real crystal may never be dilute in its defects."}, "defects": [{"defect": "Ni between the sites", "the added resistivity in the dilute limit, in µΩ·cm per at.%, as a mean over directions": {"r²SCAN": 8.07, "PBEsol": 7.1, "RPBE": 6.86, "LAK": 8.35}, "the methods' range, as % of their mean": 20, "that resistivity from the small cell, in r²SCAN": {"relaxed": 7.69}, "the relaxed defect, in r²SCAN": {"nearest atoms' distances from it, Å (and those of their sites in the perfect crystal)": ["8 Si at 2.41 (2.33)", "6 Ni at 2.71 (2.69)"], "largest move of a host atom, Å": 0.08, "swelling of the crystal at a fixed number of sites, Å³, from the stress": 6.6, "Bader charge, e": -0.12, "host atoms' median Bader charges, e": {"Ni": -0.97, "Si": 0.49}}, "search": {"starts": 2, "of which ended in this form": 2}}, {"defect": "Si as an extra atom that has pushed Ni off its site", "the added resistivity in the dilute limit, in µΩ·cm per at.%, as a mean over directions": {"r²SCAN": 26.3, "PBEsol": 23.8, "RPBE": 22.6, "LAK": 27.7}, "the methods' range, as % of their mean": 20, "that resistivity from the small cell, in r²SCAN": {"relaxed": 25.5}, "the relaxed defect, in r²SCAN": {"nearest atoms' distances from it, Å (and those of their sites in the perfect crystal)": ["1 Ni at 2.10 (0.43)", "4 Si at 2.35 (2.11)"], "largest move of a host atom, Å": 1.67, "swelling of the crystal at a fixed number of sites, Å³, from the stress": 26.5, "Bader charge, e": 0.77, "host atoms' median Bader charges, e": {"Ni": -0.99, "Si": 0.49}}, "search": {"starts": 2, "of which ended in this form": 1, "next lowest ends, in r²SCAN": [{"eV higher, in the large cell": 0.2, "nearest atoms": {"Si": 8, "Ni": 3}, "shortest distance, Å": 2.24}]}, "doubts": ["Some of these results are doubtful; see the notes after them."], "notes_on_the_results": {"doubts": ["A host atom has moved 1.67 Å from its site, so the method is less reliable for it.", "In r²SCAN it lies 0.25 eV above two separate defects, Si on the Ni site and an extra Ni atom, so it's probably only metastable against parting into those."]}}, {"defect": "a vacancy on the Ni site", "the added resistivity in the dilute limit, in µΩ·cm per at.%, as a mean over directions": {"r²SCAN": 17.7, "PBEsol": 15.1, "RPBE": 13.4, "LAK": 18.8}, "the methods' range, as % of their mean": 33, "that resistivity from the small cell, in r²SCAN": {"relaxed": 17.7, "with the host's atoms left on their sites": 15.8}, "the relaxed defect, in r²SCAN": {"nearest atoms' distances from the empty site, Å (and those of their sites in the perfect crystal)": ["8 Si at 2.21 (2.33)"], "largest move of a host atom, Å": 0.12, "swelling of the crystal at a fixed number of sites, Å³, from the stress": -6.1}, "search": {"starts": 1}}, {"defect": "a vacancy on the Si site", "the added resistivity in the dilute limit, in µΩ·cm per at.%, as a mean over directions": {"r²SCAN": 14.5, "PBEsol": 12.3, "RPBE": 11.7, "LAK": 15.6}, "the methods' range, as % of their mean": 29, "that resistivity from the small cell, in r²SCAN": {"relaxed": 15.4, "with the host's atoms left on their sites": 25.4}, "the relaxed defect, in r²SCAN": {"nearest atoms' distances from the empty site, Å (and those of their sites in the perfect crystal)": ["4 Ni at 2.43 (2.33)", "6 Si at 2.59 (2.69)"], "largest move of a host atom, Å": 0.1, "swelling of the crystal at a fixed number of sites, Å³, from the stress": -9.3}, "search": {"starts": 1}}, {"defect": "Ni on the Si site", "the added resistivity in the dilute limit, in µΩ·cm per at.%, as a mean over directions": {"r²SCAN": 14.3, "PBEsol": 12.0, "RPBE": 11.2, "LAK": 15.5}, "the methods' range, as % of their mean": 32, "that resistivity from the small cell, in r²SCAN": {"relaxed": 15.2, "with the host's atoms left on their sites": 26.9}, "the relaxed defect, in r²SCAN": {"nearest atoms' distances from it, Å (and those of their sites in the perfect crystal)": ["4 Ni at 2.50 (2.33)", "6 Si at 2.53 (2.69)"], "largest move of a host atom, Å": 0.16, "swelling of the crystal at a fixed number of sites, Å³, from the stress": -7.9, "Bader charge, e": -0.1, "host atoms' median Bader charges, e": {"Ni": -0.97, "Si": 0.48}}, "search": {"starts": 1}}, {"defect": "Si on the Ni site", "the added resistivity in the dilute limit, in µΩ·cm per at.%, as a mean over directions": {"r²SCAN": 16.1, "PBEsol": 15.0, "RPBE": 14.4, "LAK": 16.8}, "the methods' range, as % of their mean": 15, "that resistivity from the small cell, in r²SCAN": {"relaxed": 16.8, "with the host's atoms left on their sites": 22.7}, "the relaxed defect, in r²SCAN": {"nearest atoms' distances from it, Å (and those of their sites in the perfect crystal)": ["8 Si at 2.44 (2.33)"], "largest move of a host atom, Å": 0.11, "swelling of the crystal at a fixed number of sites, Å³, from the stress": 10.1, "Bader charge, e": 0.17, "host atoms' median Bader charges, e": {"Ni": -0.99, "Si": 0.49}}, "search": {"starts": 1}}], "off its composition": {"about": "The host's chemical potentials are those of dilute vacancies and antisites (and of any self-interstitials that were calculated) at a low temperature. An excess is held by the commonest of them, as long as that has under 2% of its sites at 400 °C. Near that limit, or near a switch, several defects share it. In our tests the given value was then up to 45% off at that limit, and up to severalfold or more at a switch. No second phase is allowed for, so a real compound may not get that far off its composition.", "energies of formation at the exact composition, eV": {"Ni between the sites": {"r²SCAN": 2.87, "PBEsol": 2.24, "RPBE": 2.22}, "Si as an extra atom that has pushed Ni off its site": {"r²SCAN": 4.07, "PBEsol": 3.77, "RPBE": 3.29}, "a vacancy on the Ni site": {"r²SCAN": 0.62, "PBEsol": 0.78, "RPBE": 0.69}, "a vacancy on the Si site": {"r²SCAN": 0.62, "PBEsol": 0.78, "RPBE": 0.69}, "Ni on the Si site": {"r²SCAN": 1.31, "PBEsol": 0.97, "RPBE": 1.01}, "Si on the Ni site": {"r²SCAN": 0.95, "PBEsol": 1.16, "RPBE": 0.96}}, "the switch for Ni": "As the excess grows another defect takes it over, unless a second phase forms first. In equilibrium at 400 °C, with no vibrations, the fraction of their sites that each has at that switch is about 8e-03 in r²SCAN, 7e-06 in PBEsol and 1e-04 in RPBE.", "an excess of Ni, below the switch": {"is held by": {"r²SCAN": "a vacancy on the Si site", "PBEsol": "a vacancy on the Si site", "RPBE": "a vacancy on the Si site"}, "added resistivity in the dilute limit, µΩ·cm for each at.% more Ni": {"r²SCAN": 43.5, "PBEsol": 36.9, "RPBE": 35.1}}, "an excess of Ni, above the switch": {"is held by": {"r²SCAN": "Ni on the Si site", "PBEsol": "Ni on the Si site", "RPBE": "Ni on the Si site"}, "added resistivity in the dilute limit, µΩ·cm for each at.% more Ni": {"r²SCAN": 14.3, "PBEsol": 12.0, "RPBE": 11.2}}, "an excess of Si": {"is held by": {"r²SCAN": "a vacancy on the Ni site", "PBEsol": "a vacancy on the Ni site", "RPBE": "a vacancy on the Ni site"}, "added resistivity in the dilute limit, µΩ·cm for each at.% more Si": {"r²SCAN": 26.5, "PBEsol": 22.6, "RPBE": 20.1}}}, "series": ["The resistivity of compounds for wiring that are off their composition", "The resistivity of self-interstitials in conductors for wiring", "The resistivity of vacancies in conductors for wiring", "The resistivity of antisites in conductors for wiring"], "structures, in r²SCAN": {"crystal": {"primitive vectors, Å": [[0.0, 2.6932, 2.6932], [2.6932, 0.0, 2.6932], [2.6932, 2.6932, 0.0]], "atoms, Å": ["Ni 0 0 0", "Si 1.3466 1.3466 1.3466", "Si 4.0397 4.0397 4.0397"], "supercell, in primitive vectors": [[4, 0, 0], [0, 4, 0], [0, 0, 4]]}, "Ni between the sites": {"place in the crystal, Å": [2.693, 2.693, 2.693], "nearest atoms, from there": ["Ni 0 0 0", "Si -1.393 -1.393 -1.393", "Si 1.393 1.393 1.393", "Si 1.393 1.393 -1.393", "Si -1.393 -1.393 1.393", "Si 1.393 -1.393 1.393", "Si -1.393 1.393 -1.393", "Si -1.393 1.393 1.393", "Si 1.393 -1.393 -1.393", "Ni 0 0 -2.714", "Ni 0 -2.714 0", "Ni 2.714 0 0", "Ni -2.714 0 0", "Ni 0 2.714 0", "Ni 0 0 2.714"]}, "Si as an extra atom that has pushed Ni off its site": {"place in the crystal, Å": [-8.079, -8.079, -0.433], "nearest atoms, from there": ["Si 0 0 0", "Ni 0 0 2.101", "Si -1.486 1.486 -1.049", "Si 1.486 -1.486 -1.049", "Si -1.486 -1.486 -1.049", "Si 1.486 1.486 -1.049", "Si -1.54 -1.54 1.831", "Si 1.54 1.54 1.831", "Si -1.54 1.54 1.831", "Si 1.54 -1.54 1.831", "Ni -2.765 0 -2.33", "Ni 0 2.765 -2.33", "Ni 0 -2.765 -2.33", "Ni 2.765 0 -2.33", "Ni -2.761 -2.761 0.396", "Ni 2.761 2.761 0.396", "Ni -2.761 2.761 0.396", "Ni 2.761 -2.761 0.396", "Si 1.353 -1.353 -3.628", "Si -1.353 1.353 -3.628", "Si -1.353 -1.353 -3.628", "Si 1.353 1.353 -3.628", "Ni 0 -2.723 3.158", "Ni 2.723 0 3.158", "Ni -2.723 0 3.158", "Ni 0 2.723 3.158"]}, "a vacancy on the Ni site": {"place in the crystal, Å": [0.0, 0.0, 0.0], "nearest atoms, from there": ["Si 1.278 1.278 1.278", "Si -1.278 -1.278 1.278", "Si -1.278 1.278 -1.278", "Si -1.278 1.278 1.278", "Si 1.278 -1.278 -1.278", "Si 1.278 -1.278 1.278", "Si 1.278 1.278 -1.278", "Si -1.278 -1.278 -1.278", "Ni 2.681 2.681 0", "Ni -2.681 -2.681 0", "Ni 2.681 0 2.681", "Ni 0 -2.681 2.681", "Ni -2.681 0 -2.681", "Ni 0 2.681 -2.681", "Ni 0 2.681 2.681", "Ni -2.681 0 2.681", "Ni -2.681 2.681 0", "Ni 0 -2.681 -2.681", "Ni 2.681 0 -2.681", "Ni 2.681 -2.681 0"]}, "a vacancy on the Si site": {"place in the crystal, Å": [1.347, 1.347, 1.347], "nearest atoms, from there": ["Ni -1.401 -1.401 -1.401", "Ni 1.401 1.401 -1.401", "Ni 1.401 -1.401 1.401", "Ni -1.401 1.401 1.401", "Si 0 0 2.588", "Si 0 2.588 0", "Si -2.588 0 0", "Si 2.588 0 0", "Si 0 -2.588 0", "Si 0 0 -2.588", "Si 2.681 2.681 -0.004", "Si -2.681 -2.681 -0.004", "Si 2.681 -0.004 2.681", "Si 0.004 -2.681 2.681", "Si -2.681 -0.004 -2.681", "Si 0.004 2.681 -2.681", "Si -0.004 2.681 2.681", "Si -2.681 0.004 2.681", "Si -2.681 2.681 0.004", "Si -0.004 -2.681 -2.681", "Si 2.681 0.004 -2.681", "Si 2.681 -2.681 0.004"]}, "Ni on the Si site": {"place in the crystal, Å": [1.347, 1.347, 1.347], "nearest atoms, from there": ["Ni 0 0 0", "Ni -1.441 -1.441 -1.441", "Ni 1.441 1.441 -1.441", "Ni 1.441 -1.441 1.441", "Ni -1.441 1.441 1.441", "Si 0 0 2.53", "Si 0 2.53 0", "Si -2.53 0 0", "Si 2.53 0 0", "Si 0 -2.53 0", "Si 0 0 -2.53", "Si 2.699 2.699 -0.01", "Si -2.699 -2.699 -0.01", "Si 2.699 -0.01 2.699", "Si 0.01 -2.699 2.699", "Si -2.699 -0.01 -2.699", "Si 0.01 2.699 -2.699", "Si -0.01 2.699 2.699", "Si -2.699 0.01 2.699", "Si -2.699 2.699 0.01", "Si -0.01 -2.699 -2.699", "Si 2.699 0.01 -2.699", "Si 2.699 -2.699 0.01"]}, "Si on the Ni site": {"place in the crystal, Å": [0.0, 0.0, 0.0], "nearest atoms, from there": ["Si 0 0 0", "Si 1.408 1.408 1.408", "Si -1.408 -1.408 1.408", "Si -1.408 1.408 -1.408", "Si -1.408 1.408 1.408", "Si 1.408 -1.408 -1.408", "Si 1.408 -1.408 1.408", "Si 1.408 1.408 -1.408", "Si -1.408 -1.408 -1.408", "Ni 2.725 2.725 0", "Ni -2.725 -2.725 0", "Ni 2.725 0 2.725", "Ni 0 -2.725 2.725", "Ni -2.725 0 -2.725", "Ni 0 2.725 -2.725", "Ni 0 2.725 2.725", "Ni -2.725 0 2.725", "Ni -2.725 2.725 0", "Ni 0 -2.725 -2.725", "Ni 2.725 0 -2.725", "Ni 2.725 -2.725 0"]}}, "run_times": ["r²SCAN relaxation of the perfect crystal (3 atoms): 9 s on 8 vCPUs (AMD EPYC).", "r²SCAN relaxations from several starts, without symmetry, in the DFT code, 8 runs (80 to 82 atoms): 285 to 655 s each on 16 vCPUs (AMD EPYC, Intel Xeon).", "r²SCAN search for lower electronic states in the DFT code, 6 runs (80 to 82 atoms): 160 to 529 s each on 16 vCPUs (AMD EPYC, Intel Xeon).", "PBEsol stresses of the perfect crystal, for its volume, in the DFT code (3 atoms): 7 s on 8 vCPUs (AMD EPYC).", "PBEsol search for lower electronic states in the DFT code, 6 runs (80 to 82 atoms): 75 to 246 s each on 16 vCPUs (AMD EPYC, Intel Xeon).", "RPBE stresses of the perfect crystal, for its volume, in the DFT code (3 atoms): 7 s on 8 vCPUs (AMD EPYC).", "RPBE search for lower electronic states in the DFT code, 6 runs (80 to 82 atoms): 85 to 241 s each on 16 vCPUs (AMD EPYC, Intel Xeon).", "r²SCAN relaxation, 7 runs (191 to 193 atoms): 40 to 182 s each on 16 vCPUs (AMD EPYC).", "r²SCAN residual resistivity in the DFT code, 16 runs (80 to 193 atoms): 30 to 1,384 s each on 16 vCPUs (AMD EPYC, Intel Xeon).", "PBEsol residual resistivity in the DFT code, 6 runs (191 to 193 atoms): 115 to 325 s each on 16 vCPUs (AMD EPYC).", "RPBE residual resistivity in the DFT code, 6 runs (191 to 193 atoms): 111 to 567 s each on 16 vCPUs (AMD EPYC, Intel Xeon).", "LAK stresses of the perfect crystal, for its volume, in the DFT code (3 atoms): 10 s on 8 vCPUs (AMD EPYC).", "LAK residual resistivity in the DFT code, 6 runs (191 to 193 atoms): 140 to 534 s each on 16 vCPUs (AMD EPYC, Intel Xeon).", "r²SCAN single point on the perfect supercell in the DFT code, 2 runs (81 to 192 atoms): 11 to 20 s each on 16 vCPUs (AMD EPYC).", "PBEsol single point on the perfect supercell in the DFT code (192 atoms): 15 s on 16 vCPUs (AMD EPYC).", "RPBE single point on the perfect supercell in the DFT code (192 atoms): 16 s on 16 vCPUs (AMD EPYC).", "r²SCAN stresses of the perfect crystal, for its volume, in the DFT code (3 atoms): 10 s on 8 vCPUs (AMD EPYC)."]}